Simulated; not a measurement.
{"formula": "Sr4Bi2O", "space_group": "I4/mmm", "property": "barrier to an ion's migration", "of": {"ion": "Sr", "charge": 2, "mechanism": "interstitial", "path": "the easiest"}, "method": {"name": "HSE06 in a supercell, on paths from nudged elastic bands in the learned potential PET-MAD", "program": "The DFT code, with UPET 0.3.1 and ASE 3.30 for the paths", "known_error": "In our tests on 21 barriers of charged defects in insulators, nearly all of them vacancies, HSE06 missed the measured one by 0.16 eV on average and was too low in 17, where r²SCAN missed by 0.13 eV."}, "notes": ["The barrier is the least energy, above the lowest form of one isolated interstitial, at which the hops that were found join into an endless path. The energy to make the interstitial, its binding to other defects, and zero-point motion are left out.", "The potential's own figures, the hops' lengths and the size corrections come from structures that the learned potential PET-MAD relaxed and DFT didn't. The potential was trained on r²SCAN, and has no notion of charge.", "Each energy has its own size correction, for the strain between the defect and its periodic copies, which the potential finds in a cell of 252 atoms.", "HSE06 samples the supercell's whole zone with one special k-point.", "The search follows a limited number of forms and hops, and can miss a lower path.", "Fixed settings of the search for hops, unless a run says otherwise: BFGS relaxes the defect's forms to 0.015 eV/Å or for 150 steps, whichever comes first. Each hop is first relaxed halfway along, in up to 5 of the roomiest ways past the atoms in between. Only hops that may bear on a barrier, and a few more, get a band, by one of those ways. Another way gets one only if its middle lies below that band's top, so a lower way can be missed. A band starts with 5 to 9 images between its ends, and has springs of 1 eV/Å² and the improved tangent. FIRE moves it to 0.3 eV/Å or for 25 steps, and then, with its top image climbing and looser limits for the others, to 0.04 eV/Å or for 80 steps. A band that passes a resting place is split there. A top image that hasn't settled is then moved on its own, by BFGS. A hop is given up if its ends relax to other places, if over 0.12 eV/Å is left on its top image, or if an atom jumps over 2.2 Å between images. In a larger cell BFGS relaxes each form and saddle to 0.01 eV/Å or for 110 steps, with a saddle kept from moving along its unstable mode, or along its band if none is found. It counts as lost there if its fastest atom's distance to one of its 4 nearest neighbours changes by over 0.3 Å. Any band still running 120 minutes into the search is stopped, and so is any relaxation at 180 minutes.", "Fixed settings of the denser bands in PET-MAD: up to 12 hops that still have no saddle, and may decide the easiest path or the barrier that was asked for, get such bands from two starts, and keep the lower. Those have 7 to 35 images between their ends, whatever number the run has set, and springs of 5 eV/Å². FIRE moves them whole for up to 250 steps, and only then do their top images climb, by BFGS. They are given up 220 minutes into the search, and in this potential the search's other two limits on time are 180 minutes longer than usual.", "Fixed settings of DFT's correction of a hop: it takes up to 10 quasi-Newton steps, which start from the potential's force constants and move no atom over 0.2 Å. They end once the next is predicted to change the energy by under 0.02 eV, or 0.06 after the last that is allowed, and that change is added. A saddle whose first forces reach 0.15 eV/Å (rms) is also tested by a step off it, if any step is left. HSE06 takes its own such steps after the semilocal functional's, from that one's geometry and force constants wherever it has settled the cell.", "The values leave out spin–orbit coupling.", "The remaining notes are on the crystal's structure and ground state.", "Without spin–orbit coupling, the gap in r²SCAN+rVV10 of a compound of Pb, Bi or Po can be far wider than the real one, as it is in PbTe and Bi₂Te₃.", "With spin–orbit coupling a gap in r²SCAN+rVV10 is usually too narrow, so it needn't be nearer the real one than the gap without."], "values": {"barrier_eV": 0.64, "path_crosses_the_crystal": "in the ab plane", "hops_calculated_in_DFT": [{"between": "two like interstitial sites", "atoms_move_by_Å": [2.91, 2.9], "saddle_above_the_lowest_form_eV": 0.64}], "neighbours_of_the_ion_that_moves_farthest": {"at_the_limiting_saddle": "3 Bi at 3.15 Å, 1 more Bi at 3.69 Å and 4 O at 4.63 to 5.26 Å", "nearest_other_atom_there": "Sr at 3.54 Å", "nearest_Bi_there_had_they_not_moved": "2.97 to 3.05 Å"}, "size_correction_in_the_barrier_eV": 0.01, "by_the_learned_potential_alone": {"barrier_eV": 0.81, "energies_along_the_limiting_hop_without_size_correction_eV": [0.0, 0.18, 0.45, 0.72, 0.79, 0.71, 0.45, 0.18, 0.0], "limiting_hop_bows_by_Å": 0.1}}, "structure": {"cell": {"a": 5, "c": 17.445}, "sites": [["Sr", "4c", 0, 0.5, 0], ["Sr", "4e", 0, 0, 0.1668], ["Bi", "4e", 0, 0, 0.361], ["O", "2a", 0, 0, 0]], "relaxed_in": "r²SCAN+rVV10", "starting_structure": "a calculated one from the Open Quantum Materials Database"}, "ground_state": {"method": "r²SCAN+rVV10", "program": "dft", "energy_above_hull_meV_per_atom": 0, "magnetic_order": "none"}, "notes_on_the_results": {"notes": ["The supercell has 63 atoms and repeats every 13.7 Å, with the crystal's lattice held. The interstitial is made by adding Sr²⁺, against a uniform background charge, so no polaron goes with it. The lattice is r²SCAN+rVV10's, and HSE06's own could give another barrier. Nothing is added to HSE06 for the dispersion forces that the ground state's method has. The potential has no notion of charge, so its own energies may be those of another charge.", "As the potential relaxes it, without DFT, the interstitial is at (0.00, 0.50, 0.25), with 4 Bi at 3.18 Å and 4 Sr at 3.34 Å.", "For comparison, r²SCAN+rVV10 by the DFT code puts the limiting saddle 0.71 eV above the same form of the interstitial, with the same correction for the cell's size, where HSE06 has 0.64. r²SCAN+rVV10's forces were already small for the interstitial, which it left as the potential had relaxed it.", "On the interstitial as the potential had relaxed it, HSE06 found forces of 0.05 eV/Å (rms), and took 1 step, which moved atoms by up to 0.08 Å. On the saddle as r²SCAN+rVV10 had relaxed it, HSE06 found forces of 0.03 eV/Å (rms), for which the change from relaxing, under 0.02 eV, was only estimated.", "Of 4 candidate hops, the potential has a finished band for 1. The search dropped 1 of the 4 beforehand, for lying over about 5 eV halfway or for sliding to another resting place. Those with no finished band include one in which 2 atoms move, by 2.90 and 2.88 Å, whose roughly relaxed middle lies at 1.54 eV.", "In the supercell the potential has 0.79 eV for the saddle that limits its own easiest path, and on the same structures, with no atom moved, a second potential, PET-OMat, has 0.72 eV."]}, "run_times": {"this_property": ["HSE06 single point, 4 runs: from 10 s (7 atoms, 32 k-points) to 1.7 min (64 atoms, 1 k-point, charged cell) on 16 vCPUs (AMD EPYC), summing to 4.9 min.", "The learned potential PET-MAD, relaxations and nudged elastic bands for an interstitial's hops, then single points of the smaller cell in PET-OMat (64 atoms, at least 1 path, minima and saddles relaxed again with 253 atoms): 1.7 min on 16 vCPUs (Intel Xeon).", "The learned potential PET-MAD, finite-difference Hessian to precondition DFT's steps, 2 runs (64 atoms): 46 to 49 s each on 4 vCPUs (AMD EPYC).", "r²SCAN+rVV10 single point, 3 runs (64 atoms, 1 k-point, charged cell): 14 s each on 16 vCPUs (AMD EPYC), summing to 42 s.", "Together these used 2.1 vCPU-hours."]}}